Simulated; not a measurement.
{"formula": "Ti5Nb5Mo2", "space_group": "C2/m", "property": "orbital make-up of the electronic states", "method": {"name": "r²SCAN, with Löwdin's projections of the states", "program": "our DFT code", "known_error": "In our tests on 61 crystals, our DFT code and VASP agreed within 0.05 eV on a centre and 1 point on a share nine times in ten, but another choice of orbitals often changes a share by 10 to 60% of itself, and typically moves a centre by 0.1 eV, or by 0.3 for an early metal's d and 0.7 for a metal's p."}, "notes": ["Our DFT code projects the states on free atoms' orbitals, made orthogonal by Löwdin's method, and our own script averages over energy, so counts and shares are approximate.", "A shell's centre is the mean energy of the middle 80% of its filled states, over all its element's atoms, and its marks are the means around their 10% and 90% points. Its count includes its share of the bonds, so a formally empty shell has one too.", "Energies are from the Fermi level, and states are counted down to −17 eV. A shell may have gaps between its marks, so its centre is a mean and needn't be a level. Weight in a distant band can pull a mark far out, and the centre too.", "Densities of states are of both spins, and are converged to about 5%, except beside narrow peaks and in dips. Those at the Fermi level are averaged over about 0.1 eV, so beside a steep edge they take in its tail.", "The rest of the states lies in shells that aren't named, such as most elements' outer s, or in no orbital, as between the atoms. Most metals' empty p shells aren't projected on, so their neighbours' counts and shares take in part of that weight.", "The remaining notes are on the crystal's structure and ground state.", "r²SCAN can give a metal moments that are too large, or that the real one lacks, and can choose the wrong order."], "structure": {"cell": {"a": 9.716, "b": 4.606, "c": 9.843, "beta": 110.58}, "sites": [["Ti", "2a", 0, 0, 0], ["Ti", "4i", 0.0928, 0, 0.76], ["Ti", "4i", 0.1634, 0, 0.5037], ["Nb", "2d", 0, 0.5, 0.5], ["Nb", "4i", 0.249, 0, 0.2508], ["Nb", "4i", 0.4179, 0, 0.7662], ["Mo", "4i", 0.3289, 0, 0.005]], "relaxed_in": "r²SCAN", "starting_structure": "a calculated one from the Alexandria database"}, "values": {"filled_shells": {"Ti 3d": {"electrons_per_atom": 2.8, "centre_eV": -1.3, "lower_mark_eV": -2.9, "upper_mark_eV": -0.2}, "Nb 4d": {"electrons_per_atom": 4.4, "centre_eV": -1.66, "lower_mark_eV": -3.2, "upper_mark_eV": -0.4}, "Mo 4d": {"electrons_per_atom": 5.4, "centre_eV": -2.03, "lower_mark_eV": -3.5, "upper_mark_eV": -0.6}}, "states_at_the_fermi_level_per_eV_per_atom": 1.27, "mean_states_per_eV_per_atom_in_ranges_from_the_fermi_level": {"−1.5 to 0 eV": 1.4, "−0.3 to 0 eV": 1.35, "0 to 0.3 eV": 1.33, "0 to 1.5 eV": 0.83}, "shares_at_the_fermi_level_percent": {"Ti 3d": 45, "Nb 4d": 30, "Mo 4d": 9, "the rest": 15}, "states_at_the_fermi_level_per_eV_per_atom_of_its_element": {"Ti 3d": 1.38, "Nb 4d": 0.92, "Mo 4d": 0.71}}, "ground_state": {"method": "r²SCAN", "program": "our DFT code", "energy_above_hull_meV_per_atom": 48, "magnetic_order": "antiferromagnetic"}, "notes_on_the_results": {"notes": ["Within 1.5 eV of the Fermi level the density of states, per eV and atom and averaged over about 0.1 eV, is highest (1.63) at the lower end of that range. Within 1.5 eV of the Fermi level it is lowest (0.45) at +1.10 eV."]}, "run_times": {"this_property": ["Our DFT code, r²SCAN single point with density of states (24 atoms, 256 k-points, 1,575-point k-mesh for the density of states, spin-polarised): 6.1 min on 16 vCPUs (AMD EPYC)."]}}